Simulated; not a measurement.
{"formula": "BaAgAlSn2", "space_group": "I-4m2", "property": "electric field gradients and quadrupole couplings", "method": {"name": "r²SCAN", "program": "dft", "known_error": "In our tests on 74 crystals, 83 quadrupole couplings of various elements lay typically 10% from the measured ones, and within 25% four times in five, though small ones can be far off."}, "notes": ["The gradients are for atoms at rest. Vzz is the tensor's principal value of largest size. A coupling is the size of eQVzz/h, for the isotope's tabulated quadrupole moment Q (Stone, IAEA, INDC(NDS)-0833, 2021).", "Spin–orbit coupling is left out, which can move the gradients at and beside Sn. In our tests it moved some heavy elements' by next to nothing, and Bi's in Bi₂Se₃ by over half."], "caution": "Some of these results are doubtful; see the notes after them.", "structure": {"cell": {"a": 4.845, "c": 11.555}, "sites": [["Ba", "2a", 0, 0, 0], ["Ag", "2c", 0, 0.5, 0.25], ["Al", "2d", 0, 0.5, 0.75], ["Sn", "4e", 0, 0, 0.3749]], "relaxed_in": "r²SCAN", "starting_structure": "a calculated one from the Alexandria database"}, "values": {"sites": {"Ba": {"Vzz_1e21_V_per_m2": 2.63, "asymmetry": 0.0, "isotope": "137Ba", "quadrupole_coupling_size_MHz": 15.0, "highest_NQR_line_MHz": 7.51}, "Ag": {"Vzz_1e21_V_per_m2": -3.42, "asymmetry": 0.0}, "Al": {"Vzz_1e21_V_per_m2": -1.47, "asymmetry": 0.0, "Vzz_axis": "along c", "isotope": "27Al", "quadrupole_coupling_size_MHz": 5.21, "highest_NQR_line_MHz": 1.56}, "Sn": {"Vzz_1e21_V_per_m2": 11.4, "asymmetry": 0.98}}}, "ground_state": {"method": "r²SCAN", "program": "dft", "energy_above_hull_meV_per_atom": 43, "magnetic_order": "none"}, "notes_on_the_results": {"notes": ["By Löwdin's projections, Al's p orbital along the axis of Vzz holds 0.71 electrons, and the two across it 0.67 each on average. These counts move charge from anions to cations, so they compare only between sites with like neighbours, and to about 0.03 electron. In our tests an imbalance of under 0.2 electron followed the gradient poorly.", "At Ba, Ag and Sn, a coarser mesh of k-points may change the gradient by up to a quarter, or by 0.04 × 10²¹ V/m² where it is small.", "Where the asymmetry is near 1, Vzz's sign and axis say little."]}, "run_times": {"this_property": ["r²SCAN single point with electric field gradients, 2 runs (5 atoms): 26 s (1,600 k-points) and 42 s (3,087 k-points) on 4 vCPUs (AMD EPYC).", "r²SCAN single point (5 atoms, 600 k-points): 15 s on 4 vCPUs (AMD EPYC).", "Together these used 5.5 vCPU-minutes."]}}